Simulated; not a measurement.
{"formula": "SrScZn2", "space_group": "P4/mmm", "property": "relaxed structure and formation energy", "method": {"name": "r²SCAN", "program": "dft", "known_error": "On alloys and other crystals with few anions or none in our tests, it missed measured formation enthalpies by 0.05 eV per atom and volumes by 1.5% on average. Its competing phases and elements may have used any of our builds. Put on one zero, their energies agreed within 0.13 meV per atom in nine of ten, but about one magnetic run in fifty ended in another state."}, "notes": ["A learned potential took the relaxation's first steps, and DFT finished it. No distortion of lower symmetry was looked for, except any that an order of spins or orbitals brings, so the crystal may be unstable against one.", "The hull is built from a list of measured and predicted phases of these elements, in the same method. Most of those were relaxed by a learned potential and then loosely by DFT, which in a few left the potential's cell as it was.", "In our tests the cohesive energies of 22 transition metals missed by 0.4 eV per atom on average, and a compound carries its elements' errors in proportion.", "The states at the Fermi level are averaged over about 0.1 eV.", "The formation energy is relative to fcc Sr (ferromagnetic in r²SCAN, unlike the real metal; the moments lower that metal by about 8 meV per Sr atom), hcp Sc (ferromagnetic in r²SCAN, unlike the real metal; the moments lower that metal by about 40 meV per Sc atom) and hcp Zn.", "Our list of phases has no other structure of this formula, so none was compared."], "values": {"formation_energy_eV_per_atom": -0.25, "energy_above_hull_meV_per_atom": 75, "cohesive_energy_eV_per_atom": 2.44, "band_gap_eV": 0.0, "states_at_fermi_level_per_eV_per_atom": 0.73, "unenhanced_sommerfeld_coefficient_mJ_per_K2_per_mol_of_atoms": 1.71, "density_g_per_cm3": 4.74, "volume_Å3_per_atom": 23.05, "magnetic_order": "none", "dimensions_of_bonding": 3, "is_polar": false, "nearest_neighbours_Å": {"Zn–Zn": 2.78, "Sc–Zn": 2.88, "Sr–Zn": 3.37}, "neighbours": {"Sr": "8 Zn at 3.37 Å, 4 Sr at 3.57 Å and 2 Sc at 3.62 Å", "Sc": "8 Zn at 2.88 Å, 4 Sc at 3.57 Å and 2 Sr at 3.62 Å", "Zn": "1 Zn at 2.78 Å, 4 Sc at 2.88 Å and 4 Sr at 3.37 Å"}, "lowest_mixture_of_other_formulas": [{"formula": "SrScZn4", "space_group": "P6/mmm", "share_of_atoms": 0.5, "formation_energy_eV_per_atom": -0.378, "structure_is_by_analogy": true}, {"formula": "ScZn", "space_group": "Pm-3m", "share_of_atoms": 0.333, "formation_energy_eV_per_atom": -0.407, "structure_is_from": "the Materials Project"}, {"formula": "Sr", "share_of_atoms": 0.167}], "energy_above_that_mixture_meV_per_atom": 75}, "structure": {"cell": {"a": 3.567, "c": 7.249}, "sites": [["Sr", "1a", 0, 0, 0], ["Sc", "1b", 0, 0, 0.5], ["Zn", "2h", 0.5, 0.5, 0.3086]], "relaxed_in": "r²SCAN", "before_relaxation": {"source": "a calculated one from the Alexandria database", "space_group": "P4/mmm", "cell": {"a": 3.602, "c": 7.249}, "sites": [["Sr", "1a", 0, 0, 0], ["Sc", "1b", 0, 0, 0.5], ["Zn", "2h", 0.5, 0.5, 0.3064]]}}, "notes_on_the_results": {"notes": ["No lower state came from starting with parallel or opposed spins. The first, coarse run had moments, which died in the relaxation."]}, "run_times": {"relaxation_and_ground_state": ["The learned potential PET-MAD, first guess at the structure, which DFT may not use (4 atoms): 11 s on 4 vCPUs (Intel Xeon).", "r²SCAN single point, 11 runs: from 6 s (4 atoms, 392 k-points, light settings) to 12 s (8 atoms, 200 k-points, spin-polarised, light settings) on 4 vCPUs (AMD EPYC), summing to 1.7 min.", "r²SCAN relaxation, 2 runs (4 atoms, 432 k-points, spin-polarised, 4 steps): 17 s each on 4 vCPUs (AMD EPYC).", "r²SCAN relaxation (4 atoms, 2,366 k-points, 5 steps): 8 s on 16 vCPUs (AMD EPYC).", "r²SCAN single point with band energies (4 atoms, 486 k-points, bands at 234 k-points): 10 s on 4 vCPUs (AMD EPYC).", "Together these used 13 vCPU-minutes."]}}